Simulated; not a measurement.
{"formula": "SrZn2P2", "space_group": "P-3m1", "property": "effective masses", "method": {"name": "r²SCAN without spin–orbit coupling or phonons, as the bare bands' conductivity masses, averaged over each edge's carriers at 300 K", "program": "The DFT code and BoltzTraP2 26.3.1", "known_error": "In our tests against HSE06 with spin–orbit coupling, r²SCAN's mean masses were 8% off for the electrons of 12 semiconductors and 13% off for the holes of nine, which were mostly too light."}, "notes": ["A carrier's mass is the harmonic mean over directions.", "The distance to the next band is the least at one k-point, among the states within 0.1 eV of the edge.", "Spin–orbit coupling splits a degenerate valence top, and can make the holes' density-of-states mass lighter."], "structure": {"cell": {"a": 4.08, "c": 7.101}, "sites": [["Sr", "1a", 0, 0, 0], ["Zn", "2d", "1/3", "2/3", 0.3708], ["P", "2d", "1/3", "2/3", 0.7243]], "relaxed_in": "r²SCAN", "starting_structure": "a calculated one from the Materials Project"}, "values": {"electron_mass_mₑ": 0.34, "electron_masses_by_direction_mₑ": {"in the ab plane": 0.25, "along c": 1.5}, "electron_density_of_states_mass_mₑ": 1.2, "effective_density_of_conduction_states_at_300_K_per_cm3": 3.5e+19, "conduction_bottom_at": "M", "distance_to_the_next_conduction_band_eV": 1.71, "hole_mass_mₑ": 0.38, "hole_masses_by_direction_mₑ": {"in the ab plane": 0.3, "along c": 0.72}, "hole_density_of_states_mass_mₑ": 0.74, "effective_density_of_valence_states_at_300_K_per_cm3": 1.6e+19, "valence_top_at": "Γ", "distance_to_the_next_valence_band_eV": 0.0}, "ground_state": {"method": "r²SCAN", "program": "dft", "energy_above_hull_meV_per_atom": 0, "magnetic_order": "none"}, "notes_on_the_results": {"notes": ["Two bands meet at the valence top.", "The remaining notes are on the crystal's structure and ground state.", "At its size, the gap in r²SCAN is typically 20 to 40% too narrow, by our tests, and can be under half the real one."]}, "run_times": {"this_property": ["r²SCAN single point with band energies, 6 runs (5 atoms, 144 k-points): from 5 s (bands at 69 k-points) to 10 s (bands at 248 k-points) on 4 vCPUs (AMD EPYC), summing to 44 s.", "BoltzTraP2, band interpolation and Boltzmann transport (5 atoms, 4 bands, 637 irreducible k-points): 44 s on 4 vCPUs (AMD EPYC).", "Together these used 5.9 vCPU-minutes."]}}